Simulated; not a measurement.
{"formula": "Y3Ga5O12", "space_group": "Ia-3d", "property": "the elastic constants, and the bulk, shear and Young's moduli, in a hybrid", "method": {"name": "small strains in a hybrid, starting from the crystal as relaxed in PBE0", "program": "dft", "run_in": "PBE0", "as_run": ["The DFT code strained the relaxed crystal in PBE0. Its stresses are corrected for a coarse k-mesh by runs of r²SCAN."], "in_general": "The crystal is strained slightly along each independent direction, in the hybrid that relaxed it and its own magnetic order. Each cell's atoms are relaxed on a coarse k-mesh, and r²SCAN's change of stress on a fine one corrects for that, except in a magnetic or correlated insulator, or where a strain nearly closes r²SCAN's gap. The moduli are Hill's means at 0 K. The DFT code relaxes the crystal and each strained cell's atoms, and gives the stresses. Our own scripts combine them and fit the constants."}, "notes": ["The DFT code strained the relaxed crystal in PBE0. Its stresses are corrected for a coarse k-mesh by runs of r²SCAN."], "values": {"bulk_modulus_in_GPa": 174, "shear_modulus_in_GPa": 91, "Young's_modulus_in_GPa": 232}, "structure": {"cell": {"a": 12.276}, "sites": [["Y", "24c", 0.125, 0, 0.25], ["Ga", "16a", 0, 0, 0], ["Ga", "24d", 0.375, 0, 0.25], ["O", "96h", 0.0273, 0.0551, 0.6502]], "relaxed_in": "PBE0", "starting_structure": "a measured one from the Crystallography Open Database"}, "notes_on_the_results": {"notes": ["Elastic constants in GPa (atoms relaxed under strains of about 1%): C₁₁ = 287, C₁₂ = 118, C₄₄ = 95.4.", "A polycrystal, by Hill's mean: bulk modulus 174 GPa, shear modulus 91.0 GPa, Young's modulus 232 GPa, Poisson's ratio 0.28.", "Held at the hybrid's lattice and not its own, and with its atoms relaxed, r²SCAN gives a bulk modulus of 177 GPa and a shear modulus of 90.1 GPa."]}, "run_times": {"this_calculation": ["r²SCAN relaxation in a fixed cell for the elastic constants, 3 runs (80 atoms, 3×3×3 k-mesh): from 20 s (3 steps) to 81 s (4 steps) on 16 vCPUs, summing to 2.9 min.", "PBE0 relaxation in a fixed cell for the elastic constants, 2 runs (80 atoms, 2 k-points, 3 steps): 45 to 46 s each on 16 vCPUs (Intel Xeon).", "r²SCAN single point for the elastic constants, 2 runs (80 atoms, 2 k-points): 12 s each on 4 vCPUs (AMD EPYC).", "r²SCAN single point for the elastic constants, 2 runs (80 atoms, 3×3×3 k-mesh): 16 to 18 s each on 16 vCPUs.", "Together these used 81 vCPU-minutes."]}}